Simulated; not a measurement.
{"formula": "Cs2ZnTe2", "space_group": "Ibam", "property": "effective masses", "method": {"name": "r²SCAN+rVV10 without spin–orbit coupling or phonons, as the bare bands' conductivity masses, averaged over each edge's carriers at 300 K", "program": "The DFT code and BoltzTraP2 26.3.1", "known_error": "In our tests against HSE06 with spin–orbit coupling, r²SCAN's mean masses were 8% off for the electrons of 12 semiconductors and 13% off for the holes of nine, which were mostly too light."}, "notes": ["A carrier's mass is the harmonic mean over directions.", "The distance to the next band is the least at one k-point, among the states within 0.1 eV of the edge.", "Spin–orbit coupling on its heavy atoms can change the masses markedly.", "Coordinates of k are in the reciprocal axes of the conventional cell.", "The remaining notes are on the crystal's structure and ground state.", "The gap in r²SCAN+rVV10 is typically 20 to 30% too narrow, by our tests.", "With spin–orbit coupling a gap in r²SCAN+rVV10 is usually too narrow, so it needn't be nearer the real one than the gap without."], "caution": "Some of these results are doubtful; see the notes after them.", "structure": {"cell": {"a": 7.78, "b": 15.141, "c": 7.114}, "sites": [["Cs", "8j", 0.1755, 0.3558, 0], ["Zn", "4a", 0, 0, 0.25], ["Te", "8j", 0.1779, 0.0983, 0]], "relaxed_in": "r²SCAN+rVV10", "starting_structure": "a calculated one, made by putting other elements into a structure from the Materials Project or the Crystallography Open Database and relaxing it with the learned potential PET-OMat"}, "values": {"electron_mass_mₑ": 0.92, "electron_masses_by_direction_mₑ": {"along c": 0.36, "along a": 3.9, "along b": 4.3}, "electron_density_of_states_mass_mₑ": 3.8, "effective_density_of_conduction_states_at_300_K_per_cm3": 1.8e+20, "conduction_bottom_at": "near k = (0.21, 0, 0.37)", "distance_to_the_next_conduction_band_eV": 0.24, "hole_mass_mₑ": 1.6, "hole_masses_by_direction_mₑ": {"along a": 0.98, "along c": 1.2, "along b": 21}, "hole_density_of_states_mass_mₑ": 4.8, "effective_density_of_valence_states_at_300_K_per_cm3": 2.6e+20, "valence_top_at": "near k = (0, 1, 0.25)", "distance_to_the_next_valence_band_eV": 0.01}, "ground_state": {"method": "r²SCAN+rVV10", "program": "dft", "energy_above_hull_meV_per_atom": 0, "magnetic_order": "none"}, "notes_on_the_results": {"notes": ["HSE06 puts the conduction bottom at Γ, so the electrons' masses may differ from these."]}, "run_times": {"this_property": ["r²SCAN+rVV10 single point with band energies, 2 runs (10 atoms, 32 k-points): 11 s (bands at 2 k-points) and 22 s (bands at 30 k-points) on 4 vCPUs (Intel Xeon).", "r²SCAN+rVV10 single point with band energies, 5 runs (10 atoms, 32 k-points): from 11 s (bands at 177 k-points) to 34 s (bands at 320 k-points) on 16 vCPUs, summing to 1.7 min.", "BoltzTraP2, band interpolation and Boltzmann transport (10 atoms, 6 bands, 695 irreducible k-points): 12 s on 4 vCPUs (Intel Xeon).", "Together these used 30 vCPU-minutes."]}}